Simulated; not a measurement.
{"formula": "C9H18B10", "space_group": "P-1", "property": "orbital make-up of the electronic states", "method": {"name": "r²SCAN+rVV10, with Löwdin's projections of the states", "program": "our DFT code", "known_error": "In our tests on 61 crystals, our DFT code and VASP agreed within 0.05 eV on a centre and 1 point on a share nine times in ten, but another choice of orbitals often changes a share by 10 to 60% of itself, and typically moves a centre by 0.1 eV, or by 0.3 for an early metal's d and 0.7 for a metal's p."}, "notes": ["Our DFT code projects the states on free atoms' orbitals, made orthogonal by Löwdin's method, and our own script averages over energy, so counts and shares are approximate.", "A shell's centre is the mean energy of the middle 80% of its filled states, over all its element's atoms, and its marks are the means around their 10% and 90% points. Its count includes its share of the bonds, so a formally empty shell has one too.", "Energies are from the valence-band top, and states are counted down to −12 eV, or −17 for C 2p and B 2p. A shell may have gaps between its marks, so its centre is a mean and needn't be a level. Weight in a distant band can pull a mark far out, and the centre too.", "The shares of the highest filled and the lowest empty state are means over any states that are degenerate with them. Those within 0.3 eV can differ, since a flatter band nearby can outweigh that state.", "The rest of the states lies in shells that aren't named, such as most elements' outer s, or in no orbital, as between the atoms.", "The remaining notes are on the crystal's structure and ground state.", "In a crystal of molecules, the gap in r²SCAN+rVV10 was typically 35 to 45% narrower than by G₀W₀ in our tests."], "structure": {"cell": {"a": 6.557, "b": 10.101, "c": 10.318, "alpha": 89.3, "beta": 74.73, "gamma": 83.9}, "sites": [["C", "2i", 0.0002, 0.2267, 0.2912], ["C", "2i", 0.0483, 0.3383, 0.357], ["C", "2i", 0.1009, 0.1856, 0.1642], ["C", "2i", 0.2491, 0.2715, 0.074], ["C", "2i", 0.2458, 0.3808, 0.3351], ["C", "2i", 0.2882, 0.2441, 0.9232], ["C", "2i", 0.3443, 0.2091, 0.6179], ["C", "2i", 0.4354, 0.3205, 0.2434], ["C", "2i", 0.4425, 0.2588, 0.1266], ["H", "2i", 0.0033, 0.3608, 0.6523], ["H", "2i", 0.0378, 0.0697, 0.6805], ["H", "2i", 0.075, 0.6178, 0.558], ["H", "2i", 0.0744, 0.0911, 0.1266], ["H", "2i", 0.1025, 0.7521, 0.0543], ["H", "2i", 0.1218, 0.8312, 0.6504], ["H", "2i", 0.1436, 0.4802, 0.8922], ["H", "2i", 0.1768, 0.3749, 0.0925], ["H", "2i", 0.1994, 0.0047, 0.9371], ["H", "2i", 0.2653, 0.4556, 0.4043], ["H", "2i", 0.2622, 0.7947, 0.4071], ["H", "2i", 0.3626, 0.1975, 0.5112], ["H", "2i", 0.3696, 0.911, 0.1158], ["H", "2i", 0.4055, 0.6161, 0.1423], ["H", "2i", 0.4348, 0.4453, 0.5969], ["H", "2i", 0.4162, 0.677, 0.7286], ["H", "2i", 0.4131, 0.7985, 0.93], ["H", "2i", 0.4923, 0.9725, 0.6449], ["B", "2i", 0.0663, 0.2381, 0.8671], ["B", "2i", 0.1275, 0.3081, 0.7059], ["B", "2i", 0.1481, 0.1329, 0.7234], ["B", "2i", 0.2135, 0.3777, 0.8351], ["B", "2i", 0.2473, 0.0937, 0.8637], ["B", "2i", 0.3868, 0.3585, 0.6732], ["B", "2i", 0.4207, 0.0751, 0.7014], ["B", "2i", 0.4316, 0.7852, 0.3292], ["B", "2i", 0.4852, 0.3199, 0.8148], ["B", "2i", 0.4942, 0.8559, 0.1681]], "relaxed_in": "r²SCAN+rVV10", "starting_structure": "a measured one from the Crystallography Open Database"}, "values": {"filled_shells": {"C 2p": {"electrons_per_atom": 3.1, "centre_eV": -5.23, "lower_mark_eV": -11.1, "upper_mark_eV": -1.0}, "H 1s": {"electrons_per_atom": 0.8, "centre_eV": -4.63, "lower_mark_eV": -8.6, "upper_mark_eV": -2.4}, "B 2p": {"electrons_per_atom": 2.3, "centre_eV": -4.48, "lower_mark_eV": -10.4, "upper_mark_eV": -2.3}}, "shares_within_0.3_eV_of_the_valence_band_top_percent": {"C 2p": 91, "H 1s": 5, "B 2p": 2, "the rest": 2}, "shares_within_0.3_eV_of_the_conduction_band_bottom_percent": {"C 2p": 90, "H 1s": 2, "B 2p": 2, "the rest": 5}, "shares_of_the_highest_filled_state_percent": {"C 2p": 91, "H 1s": 5, "B 2p": 2, "the rest": 2}, "shares_of_the_lowest_empty_state_percent": {"C 2p": 90, "H 1s": 3, "B 2p": 2, "the rest": 6}}, "ground_state": {"method": "r²SCAN+rVV10", "program": "our DFT code", "energy_above_hull_meV_per_atom": 133, "magnetic_order": "none"}, "run_times": {"this_property": ["Our DFT code, r²SCAN+rVV10 single point with density of states (74 atoms, 36 k-points, 324-point k-mesh for the density of states): 2.0 min on 16 vCPUs (AMD EPYC)."]}}